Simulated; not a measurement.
{"formula": "KCu3P3O8F6", "space_group": "C2/c", "property": "relaxed structure and formation energy", "method": {"name": "r²SCAN", "program": "dft", "known_error": "On oxides and halides in our tests, it missed measured formation enthalpies by 0.07 eV per atom and volumes by 1% on average. Its competing phases and elements may have used any of our builds. Put on one zero, their energies agreed within 0.13 meV per atom in nine of ten, but about one magnetic run in fifty ended in another state."}, "notes": ["The hull is built from a list of measured and predicted phases of these elements, in the same method. Most of those were relaxed by a learned potential and then loosely by DFT, which in a few left the potential's cell as it was.", "In our tests the cohesive energies of 22 transition metals missed by 0.4 eV per atom on average, and a compound carries its elements' errors in proportion.", "A label such as Cu1 counts that element's sites, in the structure's order.", "Our list of phases has no other structure of this formula, so none was compared.", "r²SCAN can choose the wrong magnetic order, or give one to a crystal that really has none."], "caution": "Some of these results are doubtful; see the notes after them.", "structure": {"cell": {"a": 18.95, "b": 7.672, "c": 7.739, "beta": 102.45}, "sites": [["K", "4e", 0, 0.1753, 0.25], ["Cu", "4c", 0.25, 0.25, 0], ["Cu", "8f", 0.1638, 0.4714, 0.3167], ["P", "4e", 0, 0.6264, 0.25], ["P", "8f", 0.1733, 0.1766, 0.5914], ["O", "8f", 0.0611, 0.4727, 0.7082], ["O", "8f", 0.1318, 0.2691, 0.4288], ["O", "8f", 0.1947, 0.2945, 0.7533], ["O", "8f", 0.2336, 0.06, 0.5634], ["F", "8f", 0.0269, 0.2391, 0.9007], ["F", "8f", 0.1137, 0.0505, 0.6378], ["F", "8f", 0.171, 0.3472, 0.0727]], "relaxed_in": "r²SCAN", "before_relaxation": {"source": "a calculated one from the Materials Project", "space_group": "C2/c", "cell": {"a": 19.279, "b": 7.615, "c": 7.917, "beta": 102.87}, "sites": [["K", "4e", 0, 0.1575, 0.25], ["Cu", "4c", 0.25, 0.25, 0], ["Cu", "8f", 0.1624, 0.4673, 0.3107], ["P", "4e", 0, 0.6245, 0.25], ["P", "8f", 0.174, 0.1726, 0.5901], ["O", "8f", 0.0599, 0.4755, 0.7047], ["O", "8f", 0.1317, 0.262, 0.4275], ["O", "8f", 0.1927, 0.2919, 0.7504], ["O", "8f", 0.2362, 0.0602, 0.5656], ["F", "8f", 0.0274, 0.2366, 0.898], ["F", "8f", 0.1167, 0.0356, 0.6317], ["F", "8f", 0.1708, 0.3416, 0.072]]}}, "values": {"formation_energy_eV_per_atom": -2.161, "energy_above_hull_meV_per_atom": 22, "cohesive_energy_eV_per_atom": 4.58, "band_gap_eV": 1.05, "gap_is_direct": true, "least_direct_gap_eV": 1.05, "density_g_per_cm3": 3.41, "volume_Å3_per_atom": 13.08, "magnetic_order": "ferromagnetic", "kind_of_order_is_decided_in_this_method": false, "net_moment_μB_per_formula_unit": 3.0, "dimensions_of_bonding": 3, "is_polar": false, "nearest_neighbours_Å": {"P–O": 1.48, "P–F": 1.56, "Cu–F": 1.86, "Cu–O": 1.94, "K–O": 2.68}, "neighbours": {"K": "4 O (2 at 2.68 and 2 at 2.98 Å) and 8 F at 2.90 to 3.43 Å [2 more F at 4.00 Å]", "Cu1": "2 F at 1.86 Å and 4 O (2 at 2.00 and 2 at 2.46 Å)", "Cu2": "4 O (1 at 1.94, 2 at 1.98 and 1 at 1.99 Å) and 2 F at 2.15 and 2.40 Å [CuO₄F₂ octahedron, uneven bonds, angles 73 to 97°]", "P1": "2 O at 1.48 Å and 2 F at 1.56 Å", "P2": "3 O (1 at 1.50, 1 at 1.51 and 1 at 1.53 Å) and 1 F at 1.59 Å", "O1 and O2": "1 P at 1.48 to 1.51 Å, 1 Cu at 1.94 to 1.99 Å (P–O–Cu 126 to 139°) and 1 K at 2.68 to 2.98 Å", "O3": "1 P at 1.53 Å and 2 Cu at 1.98 and 2.00 Å", "O4": "1 P at 1.50 Å and 2 Cu at 1.98 and 2.46 Å", "F1": "1 P at 1.56 Å and 2 K at 2.90 and 3.39 Å", "F2": "1 P at 1.59 Å and 1 K at 3.03 Å", "F3": "3 Cu (1 at 1.86, 1 at 2.15 and 1 at 2.40 Å)"}, "shortest_distances_of_other_pairs_Å": {"Cu–Cu": 2.87, "K–P": 3.46, "K–Cu": 3.79}, "lowest_mixture_of_other_formulas": [{"formula": "Cu3(PO4)2", "space_group": "P-1", "share_of_atoms": 0.619, "formation_energy_eV_per_atom": -1.667, "structure_is_from": "the Materials Project"}, {"formula": "KPF6", "space_group": "R-3", "share_of_atoms": 0.381, "formation_energy_eV_per_atom": -3.022, "structure_is_from": "the Materials Project"}], "energy_above_that_mixture_meV_per_atom": 22}, "measured": ["Measured: volume 12.78 Å³/atom (120 K, diffraction)."], "notes_on_the_results": {"notes": ["DFT reaches this structure both by itself and after a learned potential has taken the relaxation's first steps. No distortion of lower symmetry was looked for, except any that an order of spins or orbitals brings, so the crystal may be unstable against one.", "Through its 4 O and 2 F, Cu1 shares faces with 2 Cu, and corners with 2 Cu (Cu–F–Cu 131°) and 4 P. Through its 4 O and 2 F, Cu2 shares a face with 1 Cu, and corners with 3 Cu (Cu–F–Cu 118 to 131°) and 4 P. Through its 2 O and 2 F, P1 shares corners with 2 Cu. Through its 3 O and 1 F, P2 shares corners with 5 Cu. That count leaves out K.", "The formation energy is relative to bcc K, fcc Cu, black P (measured enthalpies usually start from red P or else from white P, which lies higher), O₂ molecules and F₂ molecules.", "The relaxed crystal is itself among the listed phases, one from the Materials Project, and the Materials Project or the COD lists a sample in its space group.", "The magnetic order is undecided, since the lowest states are too close to rank with confidence.", "The band gap is direct, at Γ. Both edges of the gap belong to the minority spin. The valence bands are as high at the zone-boundary point k = (1, 0, 0), to within 0.01 eV. Here k is in the reciprocal axes of the conventional cell.", "Without a U, the gap in r²SCAN of a compound with moments on an open d shell can be several times too narrow."]}, "run_times": {"relaxation_and_ground_state": ["The learned potential PET-MAD, first guess at the structure, which DFT may not use (42 atoms): 20 s on 4 vCPUs (AMD EPYC).", "r²SCAN single point, 30 runs: from 8 s (42 atoms, 3×3×3 k-mesh, light settings) to 2.0 min (42 atoms, 100 k-points, spin-polarised) on 16 vCPUs (AMD EPYC), summing to 14 min.", "r²SCAN relaxation, 2 runs (42 atoms, spin-polarised, 7 steps): 29 s (15 k-points) and 57 s (48 k-points) on 16 vCPUs (AMD EPYC).", "r²SCAN single point with band energies, 2 runs (42 atoms, 100 k-points, spin-polarised): 51 s (bands at 10 k-points) and 69 s (bands at 64 k-points) on 16 vCPUs (AMD EPYC).", "Together these used 4.6 vCPU-hours."]}}